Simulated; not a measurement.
{"formula": "CaSn2Te3", "space_group": "Immm", "property": "effective masses", "method": {"name": "r²SCAN+rVV10 without spin–orbit coupling or phonons, as the bare bands' conductivity masses, averaged over each edge's carriers at 300 K", "program": "The DFT code and BoltzTraP2 26.3.1", "known_error": "In our tests against HSE06 with spin–orbit coupling, r²SCAN's mean masses were 8% off for the electrons of 12 semiconductors and 13% off for the holes of nine, which were mostly too light."}, "notes": ["A carrier's mass is the harmonic mean over directions.", "The distance to the next band is the least at one k-point, among the states within 0.1 eV of the edge.", "Spin–orbit coupling on its heavy atoms can change the masses markedly.", "Coordinates of k are in the reciprocal axes of the conventional cell.", "The remaining notes are on the crystal's structure and ground state.", "Without spin–orbit coupling, a narrow gap in r²SCAN+rVV10 of a compound of Sb, Te, Hg or Tl can be too wide as well as too narrow.", "With spin–orbit coupling a gap in r²SCAN+rVV10 is usually too narrow, so it needn't be nearer the real one than the gap without."], "structure": {"cell": {"a": 4.492, "b": 6.334, "c": 13.536}, "sites": [["Ca", "2a", 0, 0, 0], ["Sn", "4i", 0, 0, 0.3339], ["Te", "2d", 0.5, 0, 0.5], ["Te", "4j", 0.5, 0, 0.1668]], "relaxed_in": "r²SCAN+rVV10", "starting_structure": "a calculated one from the Alexandria database"}, "values": {"electron_mass_mₑ": 0.14, "electron_masses_by_direction_mₑ": {"along b": 0.05, "along a": 0.81, "along c": 2.3}, "electron_density_of_states_mass_mₑ": 0.79, "effective_density_of_conduction_states_at_300_K_per_cm3": 1.8e+19, "conduction_bottom_at": "zone-boundary point k = (0.5, 0.5, 0)", "distance_to_the_next_conduction_band_eV": 0.14, "hole_mass_mₑ": 0.14, "hole_masses_by_direction_mₑ": {"along b": 0.081, "along a": 0.19, "along c": 0.33}, "hole_density_of_states_mass_mₑ": 0.27, "effective_density_of_valence_states_at_300_K_per_cm3": 3.5e+18, "valence_top_at": "near k = (0, 0.58, 0)", "distance_to_the_next_valence_band_eV": 1.29}, "ground_state": {"method": "r²SCAN+rVV10", "program": "dft", "energy_above_hull_meV_per_atom": 28, "magnetic_order": "none"}, "run_times": {"this_property": ["r²SCAN+rVV10 single point with band energies (6 atoms, 135 k-points, bands at 50 k-points): 12 s on 4 vCPUs (AMD EPYC).", "r²SCAN+rVV10 single point with band energies, 5 runs (6 atoms, 135 k-points): from 8 s (bands at 255 k-points) to 11 s (bands at 320 k-points) on 16 vCPUs (AMD EPYC), summing to 48 s.", "BoltzTraP2, band interpolation and Boltzmann transport (6 atoms, 4 bands, 776 irreducible k-points): 20 s on 4 vCPUs (Intel Xeon).", "Together these used 15 vCPU-minutes."]}}